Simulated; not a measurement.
{"formula": "CsPuNbO6", "space_group": "Imma", "property": "relaxed structure and formation energy", "method": {"name": "r²SCAN", "program": "dft", "known_error": "On compounds of Pa to Cm in our tests, with or without rVV10, it missed over 50 measured formation enthalpies by 0.07 to 0.08 eV per atom and 147 volumes by 2.2% on average."}, "notes": ["A learned potential took the relaxation's first steps, and DFT finished it. No distortion of lower symmetry was looked for, except any that an order of spins or orbitals brings, so the crystal may be unstable against one.", "The values with spin–orbit coupling rest on a further run, with no atom moved and the spins started along c. All the others leave it out. With Pa to Cm we haven't tested the coupling's effect on the formation energy against measurement, and it can differ much between functionals and between programs.", "The hull is built from a list of measured and predicted phases of these elements, in the same method. Most of those were relaxed by a learned potential and then loosely by DFT, which in a few left the potential's cell as it was.", "In our tests the cohesive energies of 22 transition metals missed by 0.4 eV per atom on average, and a compound carries its elements' errors in proportion.", "In our tests the cohesive energies of Th to Cm missed by up to 1 eV per atom.", "The density takes Pu's mass number as 244.", "A label such as O1 counts that element's sites, in the structure's order.", "The formation energy is relative to bcc Cs, distorted δ-Pu (not its usual form, antiferromagnetic in r²SCAN, unlike the real metal), bcc Nb and O₂ molecules.", "Our list of phases has no other structure of this formula, so none was compared.", "A partly filled 5f shell has several states in r²SCAN, and a calculation can end in one that is up to 0.1 eV per atom above the lowest, with another gap and another ranking of the magnetic orders.", "The moments on plutonium are the spins alone, without the orbital moment, which opposes the spin and is usually as large or larger. The real moments on plutonium, and their order, may be quite different, or they may vanish.", "Plutonium has no stable isotope, so this crystal is radioactive.", "Its gap is called direct or indirect in the zone of the magnetic cell, which is twice as large as the crystal's primitive cell and folds its bands. r²SCAN puts the filled 5f levels of plutonium too high and the empty ones too low, so the real gap may be much wider than r²SCAN's, as it was by 1.5 to 2 eV in our tests of three dioxides.", "Its band edges weren't searched for again with spin–orbit coupling, so its gap with that may be too wide. Its two gaps alone don't show whether spin–orbit coupling has inverted the bands.", "r²SCAN can choose the wrong magnetic order, or give one to a crystal that really has none."], "caution": "Some of these results are doubtful; see the notes after them.", "structure": {"cell": {"a": 7.425, "b": 7.815, "c": 10.711}, "sites": [["Cs", "4e", 0, 0.25, 0.6156], ["Pu", "4a", 0, 0, 0], ["Nb", "4c", 0.25, 0.25, 0.25], ["O", "4e", 0, 0.25, 0.3063], ["O", "4e", 0, 0.25, 0.929], ["O", "16j", 0.1927, 0.0685, 0.1254]], "relaxed_in": "r²SCAN", "before_relaxation": {"source": "a calculated one from the Alexandria database", "space_group": "Imma", "cell": {"a": 7.54, "b": 7.834, "c": 10.838}, "sites": [["Cs", "4e", 0, 0.25, 0.617], ["Pu", "4a", 0, 0, 0], ["Nb", "4c", 0.25, 0.25, 0.25], ["O", "4e", 0, 0.25, 0.3072], ["O", "4e", 0, 0.25, 0.9299], ["O", "16j", 0.1922, 0.0658, 0.1251]]}}, "values": {"formation_energy_eV_per_atom": -2.681, "energy_above_hull_meV_per_atom": 66, "cohesive_energy_eV_per_atom": 5.73, "band_gap_eV": 0.51, "gap_is_direct": true, "least_direct_gap_eV": 0.51, "density_g_per_cm3": 6.05, "volume_Å3_per_atom": 17.26, "magnetic_order": "antiferromagnetic", "kind_of_order_is_decided_in_this_method": false, "net_moment_μB_per_formula_unit": 0.0, "formation_energy_with_spin_orbit_eV_per_atom": -2.737, "band_gap_with_spin_orbit_eV": 0.44, "dimensions_of_bonding": 3, "is_polar": false, "nearest_neighbours_Å": {"Nb–O": 1.95, "Pu–O": 2.03, "Cs–O": 3.31}, "neighbours": {"Cs": "12 O at 3.31 to 3.74 Å [6 more O at 3.99 to 4.00 Å]", "Pu": "6 O (4 at 2.03 and 2 at 2.10 Å) [PuO₆ octahedron]", "Nb": "6 O (2 at 1.95 and 4 at 1.99 Å) [NbO₆ octahedron]", "O1": "2 Nb at 1.95 Å (144° apart) and 1 Cs at 3.31 Å", "O2": "2 Pu at 2.10 Å (137° apart) and 3 Cs (1 at 3.36 and 2 at 3.74 Å)", "O3": "1 Nb at 1.99 Å, 1 Pu at 2.03 Å and 2 Cs at 3.38 and 3.73 Å"}, "shortest_distances_of_other_pairs_Å": {"Nb–Nb": 3.71, "Pu–Nb": 3.8, "Pu–Pu": 3.91}, "lowest_mixture_of_other_formulas": [{"formula": "Cs2Nb4O11", "space_group": "Pnna", "share_of_atoms": 0.472, "formation_energy_eV_per_atom": -2.846, "structure_is_from": "the Materials Project"}, {"formula": "CsPuO4", "space_group": "P2_1/c", "share_of_atoms": 0.333, "formation_energy_eV_per_atom": -2.418, "structure_is_by_analogy": true}, {"formula": "PuO2", "space_group": "Fm-3m", "share_of_atoms": 0.167, "formation_energy_eV_per_atom": -3.581, "structure_is_from": "the Materials Project"}, {"formula": "O2", "space_group": "C2/m", "share_of_atoms": 0.028, "formation_energy_eV_per_atom": -0.028, "structure_is_from": "the Materials Project"}], "energy_above_that_mixture_meV_per_atom": 66}, "notes_on_the_results": {"notes": ["Through its 6 O, Pu shares corners with 2 Pu (Pu–O–Pu 137°) and 4 Nb. Through its 6 O, Nb shares corners with 4 Pu and 2 Nb (Nb–O–Nb 144°). That count leaves out Cs.", "The magnetic order is undecided, since the lowest states are too close to rank with confidence.", "The gap depends on the order: in r²SCAN and on the same k-points, another state, with a net moment of 2.0 μB per formula unit, has a gap that is 0.22 eV narrower."]}, "run_times": {"relaxation_and_ground_state": ["The learned potential PET-OMat, first guess at the structure, which DFT may not use (18 atoms): 11 s on 4 vCPUs (Intel Xeon).", "r²SCAN single point, 4 runs (18 atoms): from 10 s (4×4×4 k-mesh, light settings) to 82 s (72 k-points, spin-polarised, light settings) on 4 vCPUs, summing to 2.4 min.", "r²SCAN single point, 22 runs (spin-polarised): from 28 s (18 atoms, 3×3×3 k-mesh) to 7.3 min (72 atoms, 16 k-points, light settings) on 16 vCPUs, summing to 44 min.", "r²SCAN relaxation, 3 runs (spin-polarised): from 56 s (18 atoms, 4×4×4 k-mesh, 6 steps) to 5.5 min (36 atoms, 32 k-points, 3 steps) on 16 vCPUs, summing to 8.8 min.", "r²SCAN single point with band energies, 4 runs (36 atoms, spin-polarised): from 79 s (24 k-points, bands at 14 k-points) to 3.0 min (64 k-points, bands at 72 k-points) on 16 vCPUs (Intel Xeon), summing to 9.6 min.", "r²SCAN+SOC single point with band energies (36 atoms, 24 k-points, bands at 14 k-points): 13 min on 16 vCPUs (Intel Xeon).", "Together these used 20 vCPU-hours."]}}